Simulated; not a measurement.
{"formula": "HfTiO4", "space_group": "P-1", "property": "point defect", "of": {"defect": "V on Hf's site"}, "method": {"name": "r²SCAN supercell at one k-point, searched from several starting structures in PBEsol, relaxed in VASP, given its energies by single points in our DFT code, corrected for its size, and set against HSE06's band edges, with VASP's changes of energy in a larger supercell of 192 atoms", "program": "VASP 6.6.1 for the supercells' structures, with our DFT code for their energies, our DFT code for the band edges and the permittivity, and pydefect 0.10.1 for the correction", "known_error": "Twenty-nine levels of Ti to Cu, nearly all in tetrahedral semiconductors, were 0.2 eV from measured ones on average, but both in gaps of over 3.5 eV were 0.8 too high; formation energies were 0.5 eV off for Schottky and Frenkel pairs, nearly all in halides, and a like calculation of neutral oxygen vacancies was 0.8 eV off; those tests had no larger supercell. All those tests but the oxygen vacancies' had VASP's energies for the supercells, and not our DFT code's. The cells weren't relaxed again in our DFT code, which would usually change the energies only slightly. A capture's relaxation and emission peak are more sensitive to that."}, "notes": ["Charges from +1 to −3 were calculated, in a supercell of 96 atoms whose images lie 10.7 Å apart. There, at one mean-value k-point, away from Γ, VASP relaxed 48 defect structures with PBEsol, and then, with r²SCAN, the best at each charge that the defect held. A relaxation stops, often at its first step in the second functional, once it is predicted to gain under 4 meV more in the first or 8 meV in the second, and that gain is counted. One that runs out of steps may have up to 50 meV left. The size correction (after Kumagai and Oba) uses a static permittivity of 18 to 30 by axis.", "Only the nearest neighbours are listed, so longer bonds may be left out. In such a compound of Ti, HSE06's gap may be too wide as well as too narrow, and the levels' depths err with it. The edges' error also passes into the formation energies of charged states, and of those with a shallow or localised carrier.", "The remaining notes are on the crystal's structure and ground state.", "In a wide-gap oxide of Ti, V, Nb, Ta, Mo or W, the gap in r²SCAN is typically 0 to 15% below the measured edge of absorption, by our tests."], "caution": "Some of these results are doubtful; see the notes after them.", "values": {"host_band_gap_eV": 4.92, "stable_charges": [1, 0, -1, -2], "further_charges_may_be_stable": true, "transition_levels": [{"charges": "+1/0", "above_valence_band_eV": 2.52, "below_conduction_band_eV": 2.4}, {"charges": "0/-1", "above_valence_band_eV": 2.95, "below_conduction_band_eV": 1.97}, {"charges": "-1/-2", "above_valence_band_eV": 4.0, "below_conduction_band_eV": 0.91}], "formation_energy_with_fermi_level_at_valence_band_top_eV": {"+1": -1.71, "0": 0.81, "-1": 3.76, "-2": 7.76}, "formation_energy_with_fermi_level_in_mid_gap_eV": 0.75, "growth_for_these_energies": {"favours_the_defect": "most", "chemical_potentials_from_elements_at_0_K_eV": {"V": -3.91, "Hf": -7.43}, "in_equilibrium_with": ["the phases into which the crystal would decompose, in its place", "solid HfO₂ from the Materials Project", "solid V₉O₁₇", "solid HfV₂O₇ from the Materials Project"]}, "unpaired_electrons": {"+1": 0, "0": 1, "-1": 2, "-2": 3}, "capture_of_a_carrier": {"charge_before": 0, "captures": "hole", "zero_phonon_line_eV": 2.52, "relaxation_energy_eV": 0.97, "mean_phonon_energy_meV": 64, "huang_rhys_factor": 15.1, "classical_barrier_to_nonradiative_capture_eV": 0.62, "emission_peak_if_radiative_eV": 1.55, "emission_width_at_300_K_eV": 0.64}}, "structure": {"cell": {"a": 4.88, "b": 5.021, "c": 5.354, "alpha": 94.65, "beta": 92.22, "gamma": 94.22}, "sites": [["Hf", "2i", 0.0248, 0.2801, 0.2184], ["Ti", "2i", 0.473, 0.2427, 0.6911], ["O", "2i", 0.218, 0.0831, 0.8826], ["O", "2i", 0.2474, 0.5915, 0.0779], ["O", "2i", 0.2557, 0.524, 0.5628], ["O", "2i", 0.291, 0.0434, 0.3849]], "relaxed_in": "r²SCAN", "starting_structure": "an ordered model of a disordered alloy, made by putting other elements into a structure from the Materials Project or the Crystallography Open Database and relaxing it with the learned potential PET-OMat"}, "ground_state": {"method": "r²SCAN", "program": "our DFT code", "energy_above_hull_meV_per_atom": 16, "magnetic_order": "none"}, "notes_on_the_results": {"notes": ["Aligned by the mean electrostatic potential, HSE06's valence-band top lies 0.67 eV below r²SCAN's, and its conduction-band bottom 0.63 eV above r²SCAN's, whose gap is 3.61 eV with the supercell's settings. These values leave out spin–orbit coupling, which hardly changes the ground state's gap. Unless it is said below, a deep level stays put while those edges move, so its depth changes by that edge's shift.", "The formation energies and levels are from single points in our DFT code with r²SCAN, at the same k-point, on the structures that VASP relaxed: the perfect cell's and the defect's at charges of +1, 0, −1, −2 and −3. The elements' energies are our DFT code's too, as the chemical potentials are. The structures, the spins, the orbitals that decide which states count, the changes in the larger supercell and the relaxation that follows a capture are VASP's. So are r²SCAN's own gap and band edges above, and the energy by which the perfect crystal traps a carrier, which therefore compares only roughly with the energies here.", "With r²SCAN, VASP also relaxed the states that are stable or nearly so in a larger supercell, of 192 atoms whose images lie 13.5 Å apart, and corrected them likewise. That changed their energies by +0.06 eV at +1, 0.00 eV at 0, −0.02 eV at −1 and +0.02 eV at −2. The results include those changes, while the structures, the relaxation that follows a capture and any other state's energy are the first cell's. Counting from the valence-band top, the first cell alone gave (+1/0) at 2.57 eV; (0/−1) at 2.97 eV; (−1/−2) at 3.97 eV.", "At a charge of +1, it has 6 O at 1.76 to 2.18 Å, where Hf had 7 O at 2.05 to 2.33 Å (of which 1 O is now 2.96 Å away). At a charge of 0, with one unpaired electron and 86% of the atoms' spin on one V, it has 6 O at 1.78 to 2.09 Å, where Hf had 7 O at 2.05 to 2.33 Å (of which 1 O is now 2.97 Å away), and lies 0.3 Å off the site. At a charge of −1, with two unpaired electrons and 89% of the atoms' spin on one V, it has 6 O at 1.98 to 2.17 Å, where Hf had 7 O at 2.05 to 2.33 Å (of which 1 O is now 3.01 Å away), and lies 0.3 Å off the site. At a charge of −2, with three unpaired electrons and 78% of the atoms' spin on one V, it has 6 O at 2.03 to 2.22 Å, where Hf had 7 O at 2.05 to 2.33 Å (of which 1 O is now 2.97 Å away), and lies 0.3 Å off the site.", "These energies put the crystal 16 meV per atom above its competing phases of other formulas, which is within the functional's error, so it is taken as level with them, which narrows the chemical potentials' range or fixes them.", "At a charge of 0 the defect can capture a hole from the valence-band top, which frees 2.52 eV. The atoms then move, by 3.0 amu^½ Å in mass-weighted distance, and give 0.97 eV to phonons, so the emission peaks at 1.55 eV. Of that relaxation, 0.29 eV is the correction for the cell's size, mostly for the ions' polarisation beyond it. The motion and its forces are only those within the cell. By the forces that set off that motion, the phonons' mean energy is 64 meV, and so the Huang–Rhys factor is 15. That makes the band 0.59 eV wide at half its height in the cold, and 0.64 eV at 300 K. The two states' parabolas cross 0.62 eV up, which is the classical barrier to capture without light. Any error in HSE06's gap passes into these energies. Stiff modes rule the phonons' mean energy, so the Huang–Rhys factor is a lower bound. This isn't the light of a transition within V's own d or f shells, which wasn't calculated. The hole is taken from its band's edge, though by this method it first traps itself in this crystal, by 0.48 eV, which would lower the zero-phonon line by as much. In our tests in GaN, this method's emission peaks were 0.15 to 0.9 eV too low.", "Where V has a partly filled d or f shell, its levels are less sure, since r²SCAN misplaces such a shell. At a charge of −3 a state with two unpaired electrons lay lowest in PBEsol, but had some of its charge in a band. So the one that was kept, with no unpaired electrons, may be an excited state, and that charge more stable than it seems.", "With the Fermi level at the valence-band top, the formation energy is 13.97 eV at a charge of −3. By these runs that charge is never stable, and in a larger cell the defect may not keep it.", "O₂ is taken as no richer than at 1000 K and 1 bar, and all else is at 0 K. With the Fermi level less than 1.71 eV above the valence-band top, or less than 1.16 eV below the conduction-band bottom, its energy is below zero, so it would form until it had pushed the Fermi level back."]}, "run_times": {"this_property": ["Our DFT code, r²SCAN single point, 7 runs: from 9 s (12 atoms, 80 k-points) to 3.3 min (96 atoms, 1 k-point, spin-polarised, charged cell) on 4 vCPUs (Intel Xeon), summing to 9.9 min.", "Our DFT code, HSE06 single point with band energies (12 atoms, 48 k-points, bands at 8 k-points): 93 s on 16 vCPUs (AMD EPYC).", "Our DFT code, r²SCAN single point with band energies (12 atoms, 160 k-points, bands at 4 k-points): 17 s on 4 vCPUs (Intel Xeon 6975P-C).", "Our DFT code, r²SCAN DFPT Γ-point phonons, permittivity and Born charges with their ground state (12 atoms, 80 k-points, further k-points of its own for the field's response): 1.7 min on 4 vCPUs (Intel Xeon Platinum 8488C).", "pydefect, finite-size charge corrections, 55 runs: 2 to 4 s each on 4 vCPUs, summing to 2.0 min.", "Its runs, timed or not, include those on the perfect crystal, and any on an element, but not those behind its hull of competing phases."]}}